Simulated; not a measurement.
{"formula": "BiCu3O2(SeO3)2Cl", "space_group": "Pmmn", "property": "effective masses", "method": {"name": "r²SCAN+rVV10 without spin–orbit coupling or phonons, as the bare bands' conductivity masses, averaged over each edge's carriers at 300 K", "program": "The DFT code and BoltzTraP2 26.3.1", "known_error": "We have no test on magnets, whose masses depend strongly on the functional."}, "notes": ["The layers lie in the ab plane.", "A carrier's mass is the harmonic mean over directions.", "The distance to the next band is the least at one k-point, among the states within 0.1 eV of the edge.", "A density-of-states mass is that of one band with both spins which would hold as many carriers.", "Spin–orbit coupling on its heavy atoms can change the masses markedly.", "The moments are held in their order, which a real crystal may have lost at 300 K. Another order, even of nearly the same energy, can halve or double a heavy mass.", "Coordinates of k are in the reciprocal axes of the conventional cell.", "The remaining notes are on the crystal's structure and ground state.", "Without a U, the gap in r²SCAN+rVV10 of a compound with moments on an open d shell can be several times too narrow.", "r²SCAN+rVV10 can choose the wrong magnetic order, or give one to a crystal that really has none."], "caution": "Some of these results are doubtful; see the notes after them.", "structure": {"origin_choice": 2, "cell": {"a": 6.296, "b": 9.625, "c": 7.19}, "sites": [["Bi", "2a", 0.25, 0.25, 0.2478], ["Cu", "2a", 0.25, 0.25, 0.7928], ["Cu", "4c", 0, 0, 0], ["Se", "4e", 0.25, 0.5565, 0.6053], ["Cl", "2b", 0.25, 0.75, 0.1437], ["O", "4e", 0.25, 0.1134, 0.9901], ["O", "4e", 0.25, 0.1184, 0.5863], ["O", "8g", 0.0391, 0.5823, 0.7521]], "relaxed_in": "r²SCAN+rVV10", "starting_structure": "a measured one from the Crystallography Open Database"}, "values": {"electron_mass_mₑ": 2.3, "electron_masses_by_direction_mₑ": {"along a": 1.8, "along b": 1.9, "along c": 4.0}, "electron_mass_within_layers_mₑ": 1.9, "electron_density_of_states_mass_mₑ": 1.2, "effective_density_of_conduction_states_at_300_K_per_cm3": 3.4e+19, "conduction_bottom_at": "zone-boundary point k = (0, 0, 0.5)", "distance_to_the_next_conduction_band_of_its_spin_eV": 0.02, "distance_to_the_conduction_bottom_of_the_other_spin_eV": 2.05, "hole_mass_mₑ": 2.3, "hole_masses_by_direction_mₑ": {"along b": 1.1, "along a": 3.2, "along c": 12}, "hole_mass_within_layers_mₑ": 1.6, "hole_density_of_states_mass_mₑ": 1.9, "effective_density_of_valence_states_at_300_K_per_cm3": 6.6e+19, "valence_top_at": "Γ", "distance_to_the_next_valence_band_of_its_spin_eV": 0.2, "distance_to_the_valence_top_of_the_other_spin_eV": 0.08}, "ground_state": {"method": "r²SCAN+rVV10", "program": "dft", "energy_above_hull_meV_per_atom": 0, "magnetic_order": "ferromagnetic", "kind_of_order_is_decided_in_this_method": false}, "notes_on_the_results": {"notes": ["The gap of these bands, 1.05 eV, is well under HSE06's, 3.27, but HSE06 can overstate the gaps of such compounds, so either may be the nearer.", "The remaining notes are on the crystal's structure and ground state.", "The magnetic order is undecided, since the lowest states are too close to rank with confidence.", "The gap depends on the order: in r²SCAN+rVV10 and on the same k-points, another state, with opposed spins and no net moment, has a gap that is 0.07 eV wider."]}, "run_times": {"this_property": ["r²SCAN+rVV10 single point with band energies, 7 runs (30 atoms, 96 k-points, spin-polarised): from 36 s (bands at 30 k-points) to 2.3 min (bands at 160 k-points) on 16 vCPUs, summing to 11 min.", "BoltzTraP2, band interpolation and Boltzmann transport (30 atoms, 16 bands, 431 irreducible k-points): 4 s on 4 vCPUs (AMD EPYC).", "Together these used 3.0 vCPU-hours."]}}